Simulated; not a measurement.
{"reaction": "[B(OH)₃] + C₆H₆O₂ ⇌ [B(C₆H₅O₂)(OH)₂] + H₂O", "what": "Exchange of hydroxide, oxide or water for C₆H₆O₂, to give B(III) with 1 × catecholate, at a net charge of 0", "ligand": {"name": "catecholate", "as_a_neutral_molecule": "C₆H₆O₂", "SMILES_without_its_movable_protons,_and_with_its_donors_numbered": "[O-:1]c1ccccc1[O-:2]"}, "about": "An equilibrium in water at 25 °C and infinite dilution, of the sort that decides what wet etches, cleans and polishes dissolve and keep in solution. A complex here has one central atom, and is given in its lowest form found, with whatever number of bound waters that has. Ions and ligands are crossed to fill series, so many of these species would really precipitate, polymerise or react further, or form too slowly to be seen, and none of that is considered.", "series": ["Exchange of hydroxide, oxide or water for C₆H₆O₂, to give M(III) with 1 × catecholate, at a net charge of 0", "Exchange of hydroxide, oxide or water for L, with a charge of 0, to give B(III) with 1 × L, at a net charge of 0", "Exchange of hydroxide, oxide or water for C₆H₆O₂, to give B(III) with n × catecholate, at a net charge of 0", "Exchange of hydroxide, oxide or water for C₆H₆O₂, to give B(III) with 1 × catecholate, at a net charge of q"], "method": {"solvent": "There are two models of the water, both inside a continuum. The fuller one gives each solute 12 explicit outer waters, beyond any that are bound to its centre. The other has no outer waters. The continuum has no hydrogen bonds, and hydrates small or highly charged ions too weakly, so without outer waters a reaction that neutralises charge is often too favourable by many powers of ten.", "structures": "The learned potential OrbMol-v2, with a cheap continuum and corrections from DFT, searched the number of bound waters, the donors, the protons' places, the shape and the conformation. The lowest forms were then relaxed in B3LYP-D4 by PySCF, in C-PCM water with SMD's radii, with def2-SVP on H to F, def2-TZVP on heavier atoms (less the main groups' f functions), and diffuse functions on N, chalcogens and halogens. They were ranked by their free energy in ωB97M-V, the main method, less 8 kJ/mol for each bound water, which is our estimate of its gain from outer waters. The lowest was given outer waters, as were any close second and any likely form with one or two more bound waters, which may last only among outer ones. The lowest of those was then taken, by that method and the potential's vibrations, or by DFT's own where those were in doubt. It's used in every method. The model with no outer waters uses the form from which that cluster was begun, which needn't be its own lowest. Except under its clusters, a species is described below as it is with no outer waters.", "outer_waters": "The learned potential searched about 250 arrangements of the outer waters on that form, and B3LYP-D4 relaxed the whole of the likeliest cluster in which the solute keeps its protons and ligands. Its vibrations are from one-sided differences of DFT's forces, less the potential's estimate of their anharmonic error. A solute X has the chemical potential of X(H₂O)₁₂, less that of (H₂O)₁₂ at a twelfth of the liquid's concentration. One minimum so stands for the liquid's many arrangements. Bound waters may come off as it relaxes, which leaves more than 12 outer ones, and those further ones are subtracted at water's own chemical potential. The solute's conformation isn't searched again among the waters, so it may keep an inner hydrogen bond that they would really open. A free ligand, or an ion with only water's ligands, usually has the mean of two or three independent searches. Any CCSD(T) value with outer waters is ωB97M-V's, plus what CCSD(T) changes in the reaction without them, in which each proton is for this counted as H₃O⁺ less H₂O. There is none if a species has another form among the waters.", "free_energies": "All methods share the terms for nuclear motion: a rigid rotor with B3LYP-D4's unscaled harmonic vibrations, from differences of its forces, with Grimme's free-rotor entropy for modes under about 100 cm⁻¹. Small imaginary wavenumbers, which waters' nearly free turns often give, count as real. The terms include the spin's multiplicity and the symmetry number, which for a complex and its clusters is that of its donors on the nearest ideal polyhedron, halved if it's chiral and its ligand isn't. A linear complex has the whole molecule's, if that is larger. Other forms, conformers and orbital degeneracy aren't counted. Solutes are at 1 mol/L, and water is the pure liquid.", "energies": "Final energies are single points by PySCF, in the def2-TZVPD basis with density fitting, in SMD's continuum of water at 25 °C, with SMD18's radii for Br and I and at least 2 Å for each metal. Elements past Kr have def2's scalar-relativistic core potentials, and there is no other relativity, no spin–orbit coupling and no counterpoise correction. The second continuum is C-PCM, with 1.2 times the van der Waals radii (1.32 Å for H, and at least 2.4 Å for metals) and no surface tensions. The values in a vacuum are on the same structures. There most ions with two or more negative charges don't bind their last electrons, which only the basis holds in. CCSD(T) is a composite estimate of its basis limit in a vacuum, with ωB97M-V's solvation energy added: Hartree–Fock in quadruple zeta, MP2's correlation extrapolated from triple and quadruple zeta (both by PySCF), and Psi4's DLPNO-CCSD(T) less its local MP2 in triple zeta, with its normal cut-offs, but for a tight one on pairs and looser ones on triples. The bases are jun-cc-pV(n+d)Z for H, B to F and Al to Cl, cc-pwCVnZ for the d block, and aug-cc-pwCVnZ less its highest diffuse shell for the heavier p block, with core potentials from Cu on. The d block's outer cores and the heavier p block's d shells are correlated, and other cores are frozen. On 14 small reactions of ours, the local approximation was 0.014 eV (0.6% of their mean size) from canonical CCSD(T) on average, and at most 0.04 eV (3%), and bound every complex a little too weakly.", "water": "With outer waters, a water molecule's chemical potential is the step from (H₂O)₁₂ to (H₂O)₁₃, by the means of about 16 searches of each. Without them, it's that of one molecule in the continuum, at 55.34 mol/L.", "properties": "Charges, spins and Wiberg's bond orders are of ωB97M-V's orbitals in SMD, in intrinsic atomic orbitals that are built on the free atoms' Hartree–Fock orbitals. The frontier levels are that calculation's too, where the lowest empty one is often a diffuse state, and the dipole is about the centre of mass.", "tests": "Of 464 species that were searched again with twice the starts, 13 came out over 14 kJ/mol lower with outer waters, which is 2.5 powers of ten in a constant, and 13 as much higher. The largest fall was 25 kJ/mol. Of 925 searches of outer waters on ions that had several, 1 ended over 25 kJ/mol above their middle one, or the lower of two. Such a stray is left out, but wouldn't be noticed in a complex with a ligand, which nearly always has only one. In 189 reactions with no outer waters, ωB97M-V/def2-QZVPPD was 2.9 kJ/mol from the main method on average (4.2% of their free energies' mean size). In 189 reactions with no outer waters, ωB97M-V by Psi4 was 0.9 kJ/mol from the main method on average (1.3% of their free energies' mean size).", "runs": "The runs below include those on rival forms, whose warnings needn't apply to the forms that are used."}, "results": [{"model": "with 12 outer waters", "equation": "[B(OH)₃] + C₆H₆O₂ ⇌ [B(C₆H₅O₂)(OH)₂] + H₂O", "known_error": "We found too few measured constants of this sort to check it. As a rough guide, this is the check of our binding constants. Against 553 binding constants that were measured, or follow from measured constants, ωB97M-V's values with 12 outer waters were 2.5 powers of ten off on average (50% of their mean size), with a mean error of +1.8.", "scatter": "Independent searches of one solute's outer waters scatter by about 6 kJ/mol, which here is a standard deviation of about 1.3 in the value.", "log₁₀ K of exchange": {"ωB97M-V": -1.9, "PBE0-D3(BJ)": -2.0, "r²SCAN-D4": -2.5, "CCSD(T)": -1.7}, "agreement": "The 4 methods agree in sign, and span 0.8, or 42% of ωB97M-V's value. They share the structures and the model of the water, whose errors aren't in that spread."}, {"model": "with no outer waters", "equation": "[B(OH)₃] + C₆H₆O₂ ⇌ [B(C₆H₅O₂)(OH)₂] + H₂O", "known_error": "We found too few measured constants of this sort to check it. As a rough guide, this is the check of our binding constants. Against 553 binding constants that were measured, or follow from measured constants, ωB97M-V's values with no outer waters were 9.3 powers of ten off on average (185% of their mean size), with a mean error of +9.3.", "log₁₀ K of exchange": {"ωB97M-V": -4.1, "PBE0-D3(BJ)": -4.8, "r²SCAN-D4": -4.8, "LC-ωPBE-D3(BJ)": -4.4, "CCSD(T)": -4.0}, "agreement": "The 5 methods agree in sign, and span 0.8, or 20% of ωB97M-V's value. They share the structures and the model of the water, whose errors aren't in that spread.", "in_another_continuum": {"ωB97M-V in C-PCM": -4.2}}], "free_energy's_parts_kJ_per_mol": {"ωB97M-V energy in a vacuum": 20.0, "ωB97M-V SMD solvation": -10.6, "B3LYP-D4 nuclear motion, with spin and symmetry": 14.3, "total with no outer waters": 23.6, "ωB97M-V change to the model with outer waters": -12.8, "total with 12 outer waters": 10.8}, "species": [{"species": "[B(OH)₃]", "spin": "singlet", "coordination_number": 3, "shape": "trigonal planar", "bonds_to_the_centre": [{"donor": "OH", "B3LYP-D4_lengths_Å": [1.371, 1.371, 1.371], "ωB97M-V_bond_orders": [0.99, 0.99, 0.99]}], "ωB97M-V_charges_e": {"B": 1.02, "OH, on average": -0.34}, "most_positive_proton": {"on": "O", "ωB97M-V_charge_e": 0.425, "B3LYP-D4_bond_length_Å": 0.969}, "ωB97M-V_levels_eV": {"highest filled": -11.843, "lowest empty": 0.612}, "ωB97M-V_dipole_D": 0.02, "ωB97M-V_SMD_solvation_energy_kJ_per_mol": -45.9, "CCSD_T1_diagnostic": 0.0114, "B3LYP-D4_zero_point_energy_kJ_per_mol": 124.5, "B3LYP-D4_symmetric_stretch_of_the_bonds_to_the_centre_cm⁻¹": 874, "symmetry_number": 6, "searched": {"relaxations by the learned potential": 264, "constitutions ranked by DFT": 4, "forms that DFT began to relax": 2}, "its_clusters_with_outer_waters": [{"hydrogen_bonds_given_to_the_outer_waters": 3, "hydrogen_bonds_taken_from_them": 3, "ωB97M-V_charge_on_them_e": 0.08, "B3LYP-D4_bonds_to_the_centre_Å": {"OH": [1.368, 1.369, 1.375]}, "ωB97M-V_chemical_potential_less_that_with_no_outer_waters_kJ_per_mol": 17.7}, {"hydrogen_bonds_given_to_the_outer_waters": 3, "hydrogen_bonds_taken_from_them": 3, "ωB97M-V_charge_on_them_e": 0.08, "B3LYP-D4_bonds_to_the_centre_Å": {"OH": [1.372, 1.372, 1.373]}, "ωB97M-V_chemical_potential_less_that_with_no_outer_waters_kJ_per_mol": 13.8}, {"hydrogen_bonds_given_to_the_outer_waters": 3, "hydrogen_bonds_taken_from_them": 3, "ωB97M-V_charge_on_them_e": 0.09, "B3LYP-D4_bonds_to_the_centre_Å": {"OH": [1.368, 1.373, 1.374]}, "ωB97M-V_chemical_potential_less_that_with_no_outer_waters_kJ_per_mol": 15.5}]}, {"species": "C₆H₆O₂", "spin": "singlet", "the_ligands'_movable_protons_are_on": {"phenolic O": 2}, "most_positive_proton": {"on": "O", "ωB97M-V_charge_e": 0.426, "B3LYP-D4_bond_length_Å": 0.97}, "ωB97M-V_most_negative_donor's_charge_e": -0.57, "ωB97M-V_levels_eV": {"highest filled": -8.312, "lowest empty": 1.026}, "ωB97M-V_dipole_D": 3.54, "ωB97M-V_SMD_solvation_energy_kJ_per_mol": -33.1, "CCSD_T1_diagnostic": 0.0114, "B3LYP-D4_zero_point_energy_kJ_per_mol": 284.4, "symmetry_number": 1, "searched": {"relaxations by the learned potential": 132, "constitutions ranked by DFT": 1, "forms that DFT began to relax": 2}, "its_clusters_with_outer_waters": [{"hydrogen_bonds_given_to_the_outer_waters": 2, "hydrogen_bonds_taken_from_them": 3, "ωB97M-V_charge_on_them_e": 0.05, "ωB97M-V_chemical_potential_less_that_with_no_outer_waters_kJ_per_mol": 5.6}, {"hydrogen_bonds_given_to_the_outer_waters": 2, "hydrogen_bonds_taken_from_them": 3, "ωB97M-V_charge_on_them_e": 0.03, "ωB97M-V_chemical_potential_less_that_with_no_outer_waters_kJ_per_mol": 10.7}, {"hydrogen_bonds_given_to_the_outer_waters": 2, "hydrogen_bonds_taken_from_them": 3, "ωB97M-V_charge_on_them_e": 0.04, "ωB97M-V_chemical_potential_less_that_with_no_outer_waters_kJ_per_mol": 4.7}]}, {"species": "[B(C₆H₅O₂)(OH)₂]", "spin": "singlet", "coordination_number": 3, "shape": "trigonal planar", "bonds_to_the_centre": [{"donor": "phenolic O of C₆H₅O₂", "B3LYP-D4_lengths_Å": [1.379], "ωB97M-V_bond_orders": [0.92]}, {"donor": "OH", "B3LYP-D4_lengths_Å": [1.365, 1.367], "ωB97M-V_bond_orders": [1.01, 1.01]}], "ωB97M-V_charges_e": {"B": 0.99, "C₆H₅O₂": -0.35, "OH, on average": -0.32}, "the_ligands'_movable_protons_are_on": {"phenolic O": 1}, "most_positive_proton": {"on": "O", "ωB97M-V_charge_e": 0.429, "B3LYP-D4_bond_length_Å": 0.969}, "ωB97M-V_levels_eV": {"highest filled": -8.583, "lowest empty": 0.665}, "ωB97M-V_dipole_D": 1.67, "ωB97M-V_SMD_solvation_energy_kJ_per_mol": -58.7, "CCSD_T1_diagnostic": 0.0116, "B3LYP-D4_zero_point_energy_kJ_per_mol": 348.8, "symmetry_number": 2, "searched": {"relaxations by the learned potential": 176, "constitutions ranked by DFT": 7, "forms that DFT began to relax": 9}, "other_forms": [{"form": "[B(C₆H₄O₂)(OH)]", "spin": "singlet", "shape": "trigonal planar", "donors": {"phenolic O of C₆H₄O₂": 2, "OH": 1}, "free_energy_above_it_with_no_outer_waters_kJ_per_mol": {"ωB97M-V": -3.3, "PBE0-D3(BJ)": -4.2, "r²SCAN-D4": -0.1, "LC-ωPBE-D3(BJ)": -6.7}}], "B3LYP-D4_harmonic_wavenumbers_cm⁻¹": "38 62 93 187 297 310 340 345 412 458 469 481 508 564 577 618 646 742 766 780 840 884 925 970 1008 1010 1010 1055 1107 1150 1169 1254 1294 1310 1363 1377 1404 1486 1540 1654 1656 3179 3189 3197 3206 3772 3801 3808", "B3LYP-D4_atoms_Å": "B 0.000 0.000 0.000; O 1.155 -2.864 0.564; C -0.124 -3.010 1.014; C -0.738 -4.256 1.176; C -2.054 -4.338 1.642; C -2.766 -3.174 1.950; C -2.155 -1.926 1.789; C -0.843 -1.842 1.323; O -0.224 -0.616 1.214; H -0.171 -5.159 0.933; H -2.520 -5.318 1.763; H -3.793 -3.234 2.314; H -2.686 -1.001 2.023; O -0.487 -0.559 -1.146; O 0.697 1.175 -0.029; H 0.990 1.472 0.847; H -0.282 -0.046 -1.942; H 1.547 -3.732 0.378", "forms_compared_with_outer_waters": {"about": "Each is from its own search, and as DFT left it. Their free energies are by ωB97M-V and the learned potential's vibrations, and are unsure by about 10 kJ/mol. ", "forms": [{"form": "[B(C₆H₅O₂)(OH)₂]", "spin": "singlet", "shape": "trigonal planar", "donors": {"phenolic O of C₆H₅O₂": 1, "OH": 2}, "the_ligands'_movable_protons_are_on": {"phenolic O": 1}, "free_energy_kJ_per_mol": 0}, {"form": "[B(C₆H₄O₂)(OH)]", "spin": "singlet", "shape": "trigonal planar", "donors": {"phenolic O of C₆H₄O₂": 2, "OH": 1}, "free_energy_kJ_per_mol": 29}]}, "its_clusters_with_outer_waters": [{"hydrogen_bonds_given_to_the_outer_waters": 3, "hydrogen_bonds_taken_from_them": 3, "ωB97M-V_charge_on_them_e": 0.11, "B3LYP-D4_bonds_to_the_centre_Å": {"phenolic O of C₆H₅O₂": [1.388], "OH": [1.362, 1.364]}, "ωB97M-V_chemical_potential_less_that_with_no_outer_waters_kJ_per_mol": 0.7}], "the_first_cluster's_B3LYP-D4_atoms_Å": "B 0.000 0.000 0.000; O 2.507 -2.537 0.263; C 1.304 -3.109 0.543; C 1.087 -4.490 0.497; C -0.177 -5.008 0.797; C -1.225 -4.152 1.151; C -1.010 -2.771 1.196; C 0.245 -2.249 0.885; O 0.503 -0.899 0.930; H 1.915 -5.148 0.224; H -0.338 -6.088 0.758; H -2.211 -4.556 1.391; H -1.813 -2.083 1.468; O -0.899 -0.420 -0.936; O 0.412 1.296 0.059; H 1.185 1.451 0.655; H -1.135 0.272 -1.617; H 3.239 -3.196 0.095; O 1.207 -1.653 -3.751; H 1.822 -2.317 -4.148; H 0.499 -2.167 -3.290; O 2.879 -0.712 -1.806; H 2.220 -0.972 -2.497; H 2.662 -1.268 -1.028; O 3.842 1.736 -1.160; H 3.450 0.876 -1.461; H 3.421 2.414 -1.711; O 4.748 -3.848 -0.203; H 4.934 -4.756 0.077; H 5.321 -3.255 0.354; O -0.831 -2.821 -2.333; H -0.910 -2.038 -1.742; H -0.535 -3.538 -1.751; O -1.516 1.324 -2.843; H -0.900 1.114 -3.593; H -1.303 2.234 -2.586; O 3.137 -3.389 -4.673; H 2.913 -4.324 -4.549; H 3.793 -3.182 -3.958; O 2.799 1.679 1.331; H 2.984 2.477 1.850; H 3.247 1.812 0.452; O 6.069 -1.943 1.196; H 5.294 -1.456 1.578; H 6.604 -2.210 1.959; O 0.200 0.613 -4.835; H -0.251 0.412 -5.669; H 0.576 -0.251 -4.526; O 3.746 -0.829 2.113; H 3.203 -1.390 1.521; H 3.470 0.090 1.895; O 4.823 -2.532 -2.691; H 4.222 -1.809 -2.396; H 4.866 -3.122 -1.909"}], "run_times": ["a search by a learned potential (OrbMol-v2, with a cheap continuum), with single points by B3LYP-D4 in C-PCM water in PySCF, 3 runs (3 to 14 atoms): 18 to 140 s each on 8 vCPUs (AMD EPYC).", "relaxation of the likeliest forms by B3LYP-D4 in C-PCM water, in PySCF, 3 runs (3 to 14 atoms): 17 to 51 s each on 4 vCPUs (AMD EPYC).", "a search by a learned potential (OrbMol-v2, with a cheap continuum), with single points and forces by B3LYP-D4 in C-PCM water in PySCF, 2 runs (10 to 21 atoms): 71 to 382 s each on 8 vCPUs (AMD EPYC, Intel Xeon).", "vibrations by B3LYP-D4 in C-PCM water, in PySCF, 3 runs (3 to 14 atoms): 5 to 352 s each on 4 vCPUs (AMD EPYC).", "def2-TZVPD single points in PySCF, in four functionals in SMD water, and in ωB97M-V also in C-PCM and a vacuum, 9 runs (3 to 18 atoms): 11 to 515 s each on 4 vCPUs (AMD EPYC, Intel Xeon).", "a search for forms with more bound waters by a learned potential (OrbMol-v2, with a cheap continuum), with single points by B3LYP-D4 in C-PCM water in PySCF, 2 runs (10 to 21 atoms): 23 to 57 s each on 8 vCPUs (AMD EPYC).", "a search of outer waters by a learned potential (OrbMol-v2, with a cheap continuum), 8 runs (43 to 54 atoms): 538 to 1,490 s each on 32 vCPUs (AMD EPYC).", "relaxation with outer waters by B3LYP-D4 in C-PCM water, in PySCF, 8 runs (43 to 54 atoms): 279 to 741 s each on 16 vCPUs (AMD EPYC).", "vibrations with outer waters by B3LYP-D4 in C-PCM water, in PySCF, 11 runs (43 to 54 atoms): 958 to 1,628 s each on 32 vCPUs (AMD EPYC, Intel Xeon).", "def2-TZVPD single points in PySCF, in three functionals in SMD water, 3 runs (43 atoms): 969 to 1,005 s each on 8 vCPUs (AMD EPYC, Intel Xeon).", "def2-TZVPD single points in PySCF, in three functionals in SMD water, 4 runs (50 to 51 atoms): 753 to 1,415 s each on 16 vCPUs (AMD EPYC, Intel Xeon).", "relaxation of the likeliest forms by B3LYP-D4 in C-PCM water, in PySCF (21 atoms): 358 s on 8 vCPUs (AMD EPYC).", "vibrations by B3LYP-D4 in C-PCM water, in PySCF, 2 runs (15 to 18 atoms): 140 to 180 s each on 16 vCPUs (AMD EPYC, Intel Xeon).", "def2-TZVPD single points in PySCF, in three functionals in SMD water (54 atoms): 733 s on 32 vCPUs (AMD EPYC)."]}